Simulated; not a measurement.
{"formula": "BaPtAgSn2", "space_group": "P4/nmm", "property": "relaxed structure and formation energy", "method": {"name": "r²SCAN", "program": "our DFT code", "known_error": "On alloys and other crystals with few anions or none in our tests, it missed measured formation enthalpies by 0.05 eV per atom and volumes by 1.5% on average. Its competing phases and elements may have used any of our builds. Put on one zero, their energies agreed within 0.13 meV per atom in nine of ten, but about one magnetic run in fifty ended in another state."}, "notes": ["A learned potential took the relaxation's first steps, and DFT finished it. No distortion of lower symmetry was looked for, except any that an order of spins or orbitals brings, so the crystal may be unstable against one.", "The values with spin–orbit coupling rest on a further run, with no atom moved. All the others leave it out. In our tests on six compounds, our DFT code and VASP differed by 0.01 eV per atom on average in the coupling's effect on the formation energy.", "The hull is built from a list of measured and predicted phases of these elements, in the same method. Most of those were relaxed by a learned potential and then loosely by DFT, which in a few left the potential's cell as it was.", "In our tests the cohesive energies of 22 transition metals missed by 0.4 eV per atom on average, and a compound carries its elements' errors in proportion.", "The states at the Fermi level are averaged over about 0.1 eV.", "A label such as Sn1 counts that element's sites, in the structure's order.", "The formation energy is relative to bcc Ba, fcc Pt, fcc Ag and grey Sn.", "Our list of phases has no other structure of this formula, so none was compared.", "r²SCAN puts grey tin, the reference for Sn, about 0.1 eV per atom too far below white tin, the metal (against the real difference in Mehl et al., arXiv:2010.07168). So a metal's formation energy can be about 0.1 eV too high for each Sn atom, as our fit to measured intermetallics also finds, with a wide scatter. That changes its energy above the hull only where elemental Sn is a competing phase."], "structure": {"origin_choice": 2, "cell": {"a": 4.808, "c": 10.966}, "sites": [["Ba", "2c", 0.25, 0.25, 0.2496], ["Pt", "2c", 0.25, 0.25, 0.6161], ["Ag", "2a", 0.75, 0.25, 0], ["Sn", "2b", 0.75, 0.25, 0.5], ["Sn", "2c", 0.25, 0.25, 0.8611]], "relaxed_in": "r²SCAN", "before_relaxation": {"source": "a guess, made by putting other elements into another crystal's structure, and relaxing or resizing it with learned potentials", "space_group": "P4/nmm", "origin_choice": 2, "cell": {"a": 4.828, "c": 10.956}, "sites": [["Ba", "2c", 0.25, 0.25, 0.2506], ["Pt", "2c", 0.25, 0.25, 0.6156], ["Ag", "2a", 0.75, 0.25, 0], ["Sn", "2b", 0.75, 0.25, 0.5], ["Sn", "2c", 0.25, 0.25, 0.8599]]}}, "values": {"formation_energy_eV_per_atom": -0.674, "energy_above_hull_meV_per_atom": 0, "cohesive_energy_eV_per_atom": 4.1, "band_gap_eV": 0.0, "states_at_fermi_level_per_eV_per_atom": 0.45, "unenhanced_sommerfeld_coefficient_mJ_per_K2_per_mol_of_atoms": 1.06, "density_g_per_cm3": 8.88, "volume_Å3_per_atom": 25.35, "magnetic_order": "none", "formation_energy_with_spin_orbit_eV_per_atom": -0.662, "band_gap_with_spin_orbit_eV": 0.0, "states_at_fermi_level_with_spin_orbit_per_eV_per_atom": 0.45, "dimensions_of_bonding": 3, "is_polar": false, "nearest_neighbours_Å": {"Pt–Sn": 2.69, "Ag–Sn": 2.85, "Ba–Sn": 3.61}, "neighbours": {"Ba": "8 Sn (4 at 3.61 and 4 at 3.65 Å), 4 Ag at 3.64 Å and 4 Pt at 3.70 Å [1 more Sn at 4.26 Å]", "Pt": "5 Sn (1 at 2.69 and 4 at 2.72 Å) and 4 Ba at 3.70 Å", "Ag": "4 Sn at 2.85 Å, 4 Ag at 3.40 Å and 4 Ba at 3.64 Å", "Sn1": "4 Pt at 2.72 Å, 4 Sn at 3.40 Å and 4 Ba at 3.65 Å", "Sn2": "1 Pt at 2.69 Å, 4 Ag at 2.85 Å and 4 Ba at 3.61 Å [1 more Ba at 4.26 Å]"}, "lowest_mixture_of_other_formulas": [{"formula": "BaPtSn3", "space_group": "I4mm", "share_of_atoms": 0.5, "formation_energy_eV_per_atom": -0.734, "structure_is_from": "the Materials Project"}, {"formula": "BaPtSn", "space_group": "P2_13", "share_of_atoms": 0.3, "formation_energy_eV_per_atom": -0.963, "structure_is_by_analogy": true}, {"formula": "Ag", "share_of_atoms": 0.2}], "energy_above_that_mixture_meV_per_atom": -18}, "notes_on_the_results": {"notes": ["The relaxed crystal is itself among the listed phases, one built by analogy with a form of BaPtAuSn₂.", "No lower state came from starting with parallel spins."]}, "run_times": {"relaxation_and_ground_state": ["The learned potential PET-MAD, first guess at the structure, which DFT may not use (10 atoms): 14 s on 4 vCPUs (AMD EPYC).", "Our DFT code, r²SCAN single point, 5 runs (10 atoms): from 10 s (128 k-points, light settings) to 19 s (384 k-points) on 4 vCPUs (AMD EPYC), summing to 76 s.", "Our DFT code, r²SCAN relaxation (10 atoms, 144 k-points, 4 steps): 21 s on 4 vCPUs (AMD EPYC).", "Our DFT code, r²SCAN single point with band energies (10 atoms, 192 k-points, bands at 101 k-points): 11 s on 16 vCPUs (AMD EPYC).", "Our DFT code, r²SCAN single point with density of states (10 atoms, 72 k-points, 576-point k-mesh for the density of states): 26 s on 4 vCPUs (AMD EPYC).", "Our DFT code, r²SCAN+SOC single point with density of states (10 atoms, 72 k-points, 576-point k-mesh for the density of states): 17 s on 16 vCPUs (AMD EPYC).", "Together these used 17 vCPU-minutes."]}}